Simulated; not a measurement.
{"subject": "Diffusion of one Al adatom on Al(100)", "series": ["Adatoms on Al(100), in which the adatom changes", "Al adatoms on metals' fcc (100) faces, in which the substrate's metal changes", "Metals' own adatoms on metals' fcc (100) faces, in which the metal changes"], "substrate": "The cell has Al₈₀ and one adatom, in 11.28 × 11.28 Å at 90°, and is 23.5 Å high. It was cut from the fcc crystal (a = 3.990 Å in r²SCAN+rVV10), with close-packed rows along x, and its lowest 32 atoms are held. The clean slab was relaxed in each semilocal method, also from one random shake, which found nothing lower by over 0.02 eV. No other reconstruction was tried, whatever the real face does.", "method": {"r²SCAN+rVV10": "Plane-wave PAW in the DFT code, with a cutoff of 450 eV (the middle of a smooth one), 3 × 3 k-points centred on Γ, Gaussian smearing of 0.15 eV extrapolated to zero, and a dipole correction. Sites and saddles were run without spin, unless a test of each found a lower magnetic state. Each site and saddle is converged to 0.03 eV/Å on DFT's own forces, and each saddle's DFT curvature along its path is negative or nearly zero, unless a doubt says otherwise. Forces had an SCF tolerance of 1e-6 eV an atom, which is looser than the default. Each energy had the default, and the program's search for lower electronic states.", "PBEsol": "Converged in the same way at its own lattice constant (+0.6%), with a cutoff of 420 eV. Its points began at r²SCAN+rVV10's, and it had no search of its own for other sites or paths.", "RPBE": "Converged in the same way at its own lattice constant (+1.9%), with a cutoff of 420 eV. Its points began at r²SCAN+rVV10's, and it had no search of its own for other sites or paths.", "search": "The learned potential PET-MAD-S v1.6.0, corrected to this case's 12 r²SCAN+rVV10 points, proposed the structures. From 4 unlike places it found 1 site and traced 1 path between sites, and 2 exchanges with one surface atom, of which DFT followed the lowest if it came within about 0.6 eV of the hops. Every energy here is DFT's, but which sites a saddle joins, and the stability of each point in other directions, rest on that corrected potential.", "left_out": "The energies have no zero-point or thermal part, and no spin–orbit coupling. The cell is neutral, and the surface has no defects but those named."}, "known_errors": ["Against 87 measured barriers on flat faces, mostly of metals, r²SCAN+rVV10's median error is 26% (0.08 eV), more often too high than too low, which misses our mark of 20%. Between cases that share an adatom or a substrate and differ by over 0.1 eV, it has the right order in 169 of 186 pairs, with a mean error of 47% of the mean difference. The measurements have errors too, and those of different laboratories sometimes differ severalfold. On the 67 that all three have, the median errors are 25% in r²SCAN+rVV10, 26% in PBEsol and 19% in RPBE.", "Against 26 measured adsorption energies of metal atoms, nearly all on metals, r²SCAN+rVV10's median error is 26% (0.53 eV; always guessing the measured median gives 15%), and it binds too strongly in 21. That misses our mark of 10%.", "A harder search from other starts, begun on another potential, was made for 24 random cases of this sort. It changed none of 31 barriers by over 0.03 eV, and 2 more had a value in only one of the searches. Rearranged structures are only met by chance, and it met one over 0.1 eV below the usual search's lowest in 1 of those cases. In one its lowest site was 1.6 eV (20%) higher.", "In 15 random cases on flat metals, two more layers with a finer k-mesh and more vacuum changed barriers by a mean of 0.01 eV (2% of their mean size) and at most 0.03 eV, and adsorption energies by a mean of 0.04 eV (1% or less of their mean size) and at most 0.14 eV. In 1 case the larger cell gave no barrier. In one more the two cells' lowest sites were unlike structures, 2.8 eV apart.", "In 11 random cases on flat metals, a wider cell changed barriers by a mean of 0.01 eV (3% of their mean size) and at most 0.07 eV, and adsorption energies by a mean of 0.04 eV (1% of their mean size) and at most 0.11 eV. In one more the two cells' lowest sites were unlike structures, 1.1 eV apart."], "meanings": "An adsorption energy is from the clean slab and the free atom, and is negative where the atom binds. A barrier for hopping is the highest saddle on the lowest route that was found from the adatom's lowest site to a copy of it, less that site's energy. A structure counts as rearranged, and not as a site, if an atom of the slab has left its place, or if the adatom lies over 2 Å below where it would touch the slab from above (by covalent radii). In an exchange the adatom takes a surface atom's place, and that atom becomes the adatom. Its barrier also counts from the lowest site.", "energies_eV": {"barrier for hopping, in the easiest direction": {"r²SCAN+rVV10": 0.636, "PBEsol": 0.61, "RPBE": 0.574}, "barrier for exchange with a surface atom": {"r²SCAN+rVV10": 0.244, "PBEsol": 0.171, "RPBE": 0.115}, "adsorption energy": {"r²SCAN+rVV10": -3.198, "PBEsol": -3.303, "RPBE": -2.803}}, "agreement_between_methods": ["The barrier for hopping spans 0.062 eV among these 3 methods, or 10% of their mean size.", "The adsorption energy spans 0.500 eV among these 3 methods, or 16% of their mean size.", "Of the easiest hop and exchange, exchange is lower in r²SCAN+rVV10, PBEsol and RPBE.", "They agree on the sign of each energy that more than one of them gives."], "rates_per_second": {"about": "At 25, 100, 250 and 400 °C, for crossing one copy of that saddle from the site that its barrier counts from, by transition-state theory with no tunnelling or recrossing. Every method takes r²SCAN+rVV10's prefactors, which treat the adatom alone, on a held slab, as a quantum harmonic oscillator. The prefactors haven't been checked against measurements, and an error of 0.1 eV in a barrier changes a rate 49-fold at 25 °C and 5.6-fold at 400 °C.", "hopping, in the easiest direction": {"prefactor": "9.3e12, 9.1e12, 9.0e12, 8.9e12 (from vibrations of 5.6, 6.2 and 6.2 THz at the site, and 4.2 and 5.9 THz across the saddle)", "r²SCAN+rVV10": "1.7e2, 2.4e4, 6.7e6, 1.5e8", "PBEsol": "4.6e2, 5.3e4, 1.2e7, 2.4e8", "RPBE": "1.9e3, 1.6e5, 2.6e7, 4.5e8", "fastest_over_slowest": "11, 6.9, 4, 2.9"}, "exchange with a surface atom": {"prefactor": "9.3e12, 9.1e12, 9.0e12, 8.9e12 (assumed to be that for hopping in the easiest direction, so these rates may be tenfold off or more)", "note": "The barrier is under 3 kT from 250 °C in RPBE, and from 400 °C in PBEsol. The motion is then no longer by separate hops, and the rate is only a scale.", "r²SCAN+rVV10": "7.0e8, 4.6e9, 4.0e10, 1.3e11", "PBEsol": "1.2e10, 4.5e10, 2.0e11, 4.7e11", "RPBE": "1.1e11, 2.6e11, 7.0e11, 1.2e12", "fastest_over_slowest": "1.5e2, 55, 17, 9.2"}}, "routes_in_r²SCAN+rVV10": {"barrier for hopping, in the easiest direction": "Routes of this height span the whole plane. On the corrected potential one of them has 1 move, of 2.8 Å, and advances by (2.8, 0.0) Å.", "barrier for exchange with a surface atom": "On the corrected potential the Al atom that is pushed out ends 4.0 Å from where the adatom was."}, "sites_and_saddles_in_r²SCAN+rVV10": {"lowest site": {"place": "a fourfold hollow", "nearest_neighbours_A": "4 Al at 2.65", "height_over_the_clean_slab's_outermost_atom_A": 1.6, "most_displaced_atom_of_the_slab": "Al, by 0.14 Å", "adatom's_Hirshfeld_moment_muB": 0.23, "cell's_moment_muB": 0.42, "change_in_the_work_function_eV": -0.05, "atoms_around_the_adatom_A": "Al 0.00 0.00 0.00; Al -1.50 1.51 -1.57; Al 1.51 1.50 -1.57; Al 1.51 -1.50 -1.57; Al -1.50 -1.51 -1.57; Al 0.00 0.00 -3.50"}, "saddle of the hop": {"energy_over_the_lowest_site_eV": 0.636, "place": "a bridge", "nearest_neighbours_A": "2 Al at 2.68", "height_over_the_clean_slab's_outermost_atom_A": 2.18, "most_displaced_atom_of_the_slab": "Al, by 0.09 Å", "adatom's_Hirshfeld_moment_muB": 0.0, "change_in_the_work_function_eV": 0.05, "adatom's_rough_share_of_the_motion_along_the_path": 0.94, "atoms_around_the_adatom_A": "Al 0.00 0.00 0.00; Al -1.48 0.00 -2.24; Al 1.48 0.00 -2.24; Al 1.40 -2.80 -2.14; Al -1.40 -2.80 -2.14; Al -1.40 2.80 -2.14; Al 1.40 2.80 -2.14"}, "saddle of the exchange": {"energy_over_the_lowest_site_eV": 0.244, "nearest_neighbours_A": "2 Al at 2.53, 1 Al at 2.59, 1 Al at 2.80, 1 Al at 2.89", "height_over_the_clean_slab's_outermost_atom_A": 0.85, "most_displaced_atom_of_the_slab": "Al, by 1.55 Å, with its neighbours 2 Al at 2.53, 1 Al at 2.59, 1 Al at 2.80, 1 Al at 2.89 Å", "adatom's_Hirshfeld_moment_muB": 0.0, "change_in_the_work_function_eV": -0.14, "adatom's_rough_share_of_the_motion_along_the_path": 0.46, "atoms_around_the_adatom_A": "Al 0.00 0.00 0.00; Al -1.07 2.12 -0.86; Al 2.12 -1.07 -0.86; Al -1.83 -1.84 0.00; Al 1.89 1.89 -0.81; Al 0.48 0.47 -2.81; Al -2.36 0.52 -2.84; Al 0.53 -2.36 -2.84; Al -3.96 -0.76 -0.86; Al -0.76 -3.96 -0.86"}}, "clean_surface": {"work_function_eV": {"r²SCAN+rVV10": 4.42, "PBEsol": 4.35, "RPBE": 4.24}}, "free_atom": {"moment_muB": {"r²SCAN+rVV10": 1.0, "PBEsol": 1.0, "RPBE": 1.0}}, "run_times": ["r²SCAN+rVV10 relaxation of a bulk metal in the DFT code (1 atoms): 7 s on 8 vCPUs (AMD EPYC).", "r²SCAN+rVV10 relaxation of a clean slab (80 atoms): 103 s on 16 vCPUs (AMD EPYC).", "search for sites and paths on the learned potential PET-MAD-S v1.6.0 (81 atoms): 172 s on 8 vCPUs (AMD EPYC).", "r²SCAN+rVV10 single points that steer the search in the DFT code, 3 runs (81 atoms): 17 to 47 s each on 16 vCPUs (AMD EPYC).", "search for sites and paths on the learned potential PET-MAD-S v1.6.0, corrected to the DFT points so far, 5 runs (81 atoms): 144 to 373 s each on 8 vCPUs (AMD EPYC).", "r²SCAN+rVV10 points that settle a minimum, and its search for lower states, in the DFT code (81 atoms): 256 s on 16 vCPUs (AMD EPYC).", "r²SCAN+rVV10 points that settle a saddle, and its search for lower states, in the DFT code, 2 runs (81 atoms): 113 to 142 s each on 16 vCPUs (AMD EPYC).", "r²SCAN+rVV10 single point of a clean slab, with the search for lower states, in the DFT code (80 atoms): 111 s on 16 vCPUs (AMD EPYC).", "r²SCAN+rVV10 states of a free atom in the DFT code (1 atoms): 222 s on 8 vCPUs (AMD EPYC).", "r²SCAN+rVV10 single points for the adatom's vibrations in the DFT code, 2 runs (81 atoms): 62 to 214 s each on 16 vCPUs (AMD EPYC).", "PBEsol relaxation of a bulk metal in the DFT code (1 atoms): 5 s on 8 vCPUs (AMD EPYC).", "PBEsol relaxation of a clean slab, 2 runs (80 atoms): 9 to 56 s each on 16 vCPUs (AMD EPYC).", "PBEsol single point of a clean slab, with the search for lower states, in the DFT code (80 atoms): 77 s on 16 vCPUs (AMD EPYC).", "PBEsol states of a free atom in the DFT code (1 atoms): 65 s on 8 vCPUs (AMD EPYC).", "PBEsol points that settle a minimum, and its search for lower states, in the DFT code (81 atoms): 76 s on 16 vCPUs (AMD EPYC).", "PBEsol points that settle a saddle, and its search for lower states, in the DFT code, 2 runs (81 atoms): 66 to 105 s each on 16 vCPUs (AMD EPYC).", "RPBE relaxation of a bulk metal in the DFT code (1 atoms): 6 s on 8 vCPUs (AMD EPYC).", "RPBE relaxation of a clean slab, 2 runs (80 atoms): 12 to 65 s each on 16 vCPUs (AMD EPYC).", "RPBE single point of a clean slab, with the search for lower states, in the DFT code (80 atoms): 87 s on 16 vCPUs (AMD EPYC).", "RPBE states of a free atom in the DFT code (1 atoms): 41 s on 8 vCPUs (AMD EPYC).", "RPBE points that settle a minimum, and its search for lower states, in the DFT code (81 atoms): 64 s on 16 vCPUs (AMD EPYC).", "RPBE points that settle a saddle, and its search for lower states, in the DFT code, 2 runs (81 atoms): 76 to 120 s each on 16 vCPUs (AMD EPYC)."]}